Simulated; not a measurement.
{"material": "rutile TiO₂ with 2 Ga for Ti and 2 interstitial Li in 8 formula units, in the lowest arrangement found, stress-free", "wanted": "its permittivity, soft modes and gap, as a capacitor's dielectric", "series": ["rutile TiO₂ with 2 Ga for Ti in 8 formula units, made neutral, in the lowest arrangement found, stress-free: what makes it neutral changes", "rutile TiO₂ with 2 M for Ti and 2 interstitial Li in 8 formula units, in the lowest arrangement found, stress-free: M changes", "rutile TiO₂ with n times 1 Ga for Ti and 1 interstitial Li, in the lowest arrangement found, stress-free: the share changes"], "method": "Plane-wave PAW DFT in VASP 6.6.1 (a patched build, r10 and r13), at 0 K and without spin, in a neutral periodic cell, Ti₆Ga₂Li₂O₁₆. It has a cutoff of 600 eV, mostly the GW potentials, a correction for Pulay stress, and 16 k-points, moved a quarter of a step off Γ. The learned potential PET-MAD relaxed all 82 distinct arrangements of the added and missing atoms. It then searched for distortions from 222 shaken starts, and PBEsol relaxed its lowest 6 minima and went on from the lowest. The arrangements had two searches, of which the second and longer favoured symmetric ones, and replaced the first only if PBEsol put it 3 meV per formula unit lower. As the cell repeats, its added Ga and Li atoms form endless sheets of sites under 4.7 Å apart. Each functional relaxed the atoms and the lattice itself, and went on downhill wherever a vibration at Γ was unstable, alone or with a strain, whose stiffness was taken from the learned potential. So only distortions with this cell's period were tried. PBEsol had put 2 other forms of the rutile cell, with up to 7.6% less volume, within 19 meV per formula unit of its own, so r²SCAN+rVV10 and the LDA then relaxed them too. Since the functionals then had different forms of the rutile cell, PBEsol relaxed another functional's form too. That gave no minimum of this phase over 0.5 meV per formula unit below the one that each functional already had, which may be such a form itself. Each functional's values are for the lowest minimum of this phase that it reached, to within 0.5 meV per formula unit, and any force constants that it takes from PBEsol are for PBEsol's own relaxation of that form or of its start. Force constants are by central differences: along all 75 directions in PBEsol, and along the soft and polar ones (10 in r²SCAN+rVV10 and 39 in the LDA) in the others, with PBEsol's between the rest. Optical permittivities and Born charges are by perturbation theory, which VASP doesn't have for meta-GGAs. So each permittivity that is labelled r²SCAN+rVV10 has that functional's structure and forces, but PBEsol's optical part and Born charges on that structure. For fields of 1 MV/cm, the atoms are relaxed at fixed strain under the field's forces on their zero-field Born charges, with the symmetry that the field leaves. Gaps are on a finer mesh through Γ. A hybrid's is for the r²SCAN+rVV10 structure, as PBEsol's gap there plus the hybrid's change from it on a coarse mesh. The dielectric-dependent hybrid is PBE0 with its share of exact exchange set to 1 over PBEsol's mean optical permittivity there. In r²SCAN+rVV10 the force on an atom of Ga has a numerical ripple as it crosses the real-space grid. That was measured by sliding the whole crystal rigidly, at one k-point, and taken off the force constants, though some of it remains in the structure and in the values in a field. ", "definitions": "Permittivities are relative and at fixed strain, for one domain with classical ions at 0 K, and have no part from moving walls, hopping defects or carriers. a, b and c are the conventional axes of the ideal rutile structure, as this cell deforms them. Where it shears them, values along a, b and c are along the three perpendicular directions that lie nearest to them. A mean is a third of the trace. A numerical range is for every force constant being 0.1 eV/Å² stiffer or softer, and a permittivity is given as over a value where a direction that carries a dipole is too flat to resolve. The permittivity between two fields is the change in electric displacement over the change in field, each applied to the relaxed cell. An axis's soft mode is the lowest transverse vibration that gives at least a tenth of the ions' permittivity along it, or else the one that gives most. Where several give about a tenth, a slight change in the forces can change which that is. A negative frequency is an imaginary one. A polar distortion is one that allows a polarisation which the ions on their ideal sites wouldn't, and may be only a dopant's off-centring. Shifts are from the nearest ideal sites, less the anions' mean shift. Their polarisation has no part from the electrons, and includes that of the atoms that move around a dopant or vacancy, which isn't ferroelectricity. Space groups hold within 0.012 Å, and coordinations are Hoppe's effective ones. A cell's framework is the bonds of the cations on Ti's sites, up to 1.3 times each one's mean length. The cell counts as its phase while it keeps most of the ideal framework's bonds, gains few others, and keeps roughly its shape, so it may be tilted, distorted, or rebuilt around a dopant.", "known_errors": ["Against measurements, where the first method is judged by marks that were set beforehand. In these checks alone, a cell with any polar distortion counts as having a 1/ε of 0, since none of the measured crystals is ferroelectric.", "1/ε of rutile, anatase, SnO₂ and GeO₂ at room temperature, in r²SCAN+rVV10, PBEsol and the LDA: 7 values are off by a mean 27%, 31% and 21%, or with signs −23%, −31% and −19% (mark 20%). That misses.", "1/ε of rutile, titanates and BaZrO₃ under 50 K, in r²SCAN+rVV10, PBEsol and the LDA: 6 values are off by a mean 32%, 49% and 31%, or with signs −27%, −49% and −2.7% (mark 20%). That misses.", "1/ε between undoped oxides or their axes, in r²SCAN+rVV10, PBEsol and the LDA: 20 changes are off by 23%, 24% and 26% of their mean size (mark 50%); the sign is right in 20, 20 and 20 of 20 (mark 80%). That passes. Scored again afterwards, with each polar cell's own permittivity: 20 changes are off by 24%, 26% and 26% of their mean size; the sign is right in 20, 19 and 20 of 20.", "1/ε with doping or alloying, in rutile, perovskites and MgO, where Al in rutile has only a sign, in r²SCAN+rVV10, PBEsol and the LDA: 7 changes are off by 132%, 122% and 136% of their mean size (mark 50%); the sign is right in 8, 5 and 7 of 10 (mark 80%). That misses. Scored again afterwards, with each polar cell's own permittivity: 7 changes are off by 62%, 72% and 63% of their mean size; the sign is right in 8, 6 and 7 of 10.", "SrTiO₃'s permittivity between ±1 MV/cm at room temperature, from a fit that is probably extrapolated, and which of two directions in rutile a field lowers more, in r²SCAN+rVV10, PBEsol and the LDA: 1 value is off by 39%, 54% and 17%, or with signs 39%, 54% and 17% (mark 30%); the sign is right in 1, 1 and 1 of 1 (mark 100%). That misses.", "Undoped oxides' soft modes at room temperature, in r²SCAN+rVV10, PBEsol and the LDA: 11 values are off by a mean 17%, 27% and 15%, or with signs −14%, −27% and −9% (mark 15%). That misses.", "Undoped oxides' lattice constants at room temperature, in r²SCAN+rVV10, PBEsol and the LDA: 12 values are off by a mean 0.2%, 0.3% and 1.2%, or with signs −0.2%, −0.3% and −1.2% (mark 0.5%). That passes.", "Undoped oxides' optical permittivity, which for the first method is PBEsol's on its structure, in r²SCAN+rVV10, PBEsol and the LDA: 7 values are off by a mean 15%, 16% and 15%, or with signs 15%, 16% and 15% (mark 10%). That misses.", "Undoped oxides' gaps, mostly optical ones, in HSE06, the dielectric-dependent hybrid, r²SCAN+rVV10, PBEsol and the LDA: 18 values are off by a mean 8%, 6%, 29%, 42% and 40%, or with signs −2.6%, 3.0%, −29%, −42% and −40% (mark 10%); 11 changes are off by 38%, 20%, 38%, 48% and 43% of their mean size (mark 50%); the sign is right in 10, 11, 10, 9 and 10 of 11 (mark 80%). That passes.", "Undoped rutile TiO₂ is much too soft here. Its permittivity in r²SCAN+rVV10 is about 270 along a and 440 along c, against a measured 90 and 167 at room temperature, and 115 and 251 at 4 K (Samara and Peercy). So it probably turns polar too readily with strain or dopants. In PBEsol even the stress-free crystal distorts, by its vibration at (½, ½, ¼), which the real one doesn't.", "A ferroelectric cell's permittivity is that of one frozen domain. So a dopant or strain that makes it more polar can lower it here, and yet raise it at room temperature, by bringing the Curie point nearer. No such permittivity has a check against measurements.", "A finer k-mesh moved a soft mode's force constant by up to 0.1 eV/Å² in rutile, anatase and SrTiO₃, which is about 3% of a permittivity of 100, and 30% of one of 1,000. Equivalent axes can differ by as much. Four cases were repeated whole on finer meshes, which moved their gaps by under 1%.", "In the first 63 repeats in Quantum ESPRESSO, with other potentials, PBEsol's 1/ε differed by a median 3%. Soft crystals differed more: KTaO₃'s permittivity was about 330 here and 2,500 there, and BaO's 109 and 75.", "A doped cell is one arrangement, and not an average over them. So the arrangement, and the cell's shape, can decide the sign of a change, and of a trend with the share.", "The learned potential slightly favours polar forms. Of the first 135 cells that were searched again from another seed, two ended lower, by 1 and 4 meV per formula unit. "], "doubts": ["Some of these results are doubtful; see the notes after them."], "static_permittivity_along_a_b_c": {"r²SCAN+rVV10": [40.1, 38.7, 64.5], "PBEsol": [26.3, 23.3, 46.9]}, "mean_static_permittivity": {"r²SCAN+rVV10": 47.7, "PBEsol": 32.2}, "principal_static_permittivities": {"r²SCAN+rVV10": [30.6, 48.2, 64.5], "PBEsol": [11.8, 37.8, 46.9]}, "optical_permittivity_along_a_b_c": {"PBEsol on the r²SCAN+rVV10 structure": [5.69, 5.77, 6.79], "PBEsol": [5.06, 4.86, 6.32]}, "its_share_of_the_ions'_permittivity": {"r²SCAN+rVV10": [0.16, 0.44, 0.21], "PBEsol": [0.13, 0.14, 0.19]}, "the_cell's_lowest_and_highest_optical_vibration_per_cm": {"PBEsol": [100, 801]}, "gap_eV": {"r²SCAN+rVV10": 2.69, "PBEsol": 2.64, "HSE06": 3.91, "dielectric-dependent hybrid": 3.83}, "dielectric-dependent_hybrid's_share_of_exact_exchange": 0.164, "space_group": {"r²SCAN+rVV10": "C2, whose arrangement is itself polar", "PBEsol": "C2, whose arrangement is itself polar", "LDA": "C2, whose arrangement is itself polar"}, "a_b_c_A": {"r²SCAN+rVV10": [4.615, 4.764, 2.919], "PBEsol": [4.946, 4.973, 2.873]}, "angles_deg": {"r²SCAN+rVV10": [90.0, 90.0, 89.8], "PBEsol": [90.0, 90.0, 81.8]}, "volume_per_formula_unit_A3": {"r²SCAN+rVV10": 32.08, "PBEsol": 34.98}, "mean_polar_shift_of_Ti_along_a_b_c_A": {"r²SCAN+rVV10": [0.0, 0.0, 0.033], "PBEsol": [0.0, 0.0, 0.004]}, "polarisation_of_the_ions'_shifts_by_formal_charges_uC_per_cm2": {"r²SCAN+rVV10": 2.6, "PBEsol": 3.4}, "what_explains_them_in_r²SCAN+rVV10": {"by_element": {"Ti": {"mean_bond_A": 1.939, "shortest_bond_A": 1.833, "coordination": 5.3, "largest_shift_A": 0.27, "mean_PBEsol_born_charge_along_a_b_c_e": [5.14, 5.33, 6.54]}, "Ga": {"mean_bond_A": 1.965, "shortest_bond_A": 1.901, "coordination": 5.6, "largest_shift_A": 0.19, "mean_PBEsol_born_charge_along_a_b_c_e": [3.48, 3.75, 4.14]}, "O": {"largest_shift_A": 0.15, "mean_PBEsol_born_charge_along_a_b_c_e": [-2.49, -2.6, -3.11]}, "Li": {"mean_bond_A": 1.94, "shortest_bond_A": 1.848, "coordination": 4.8, "largest_shift_A": 0.26, "mean_PBEsol_born_charge_along_a_b_c_e": [1.03, 1.06, 1.16]}}, "framework's_bonds": {"ideal": 48, "lost": 0, "new": 0}, "valence_edge": {"over_the_mean_potential_at_the_oxygen_cores_eV": 122.45, "elements'_shares": {"O": 0.98}}, "conduction_edge": {"over_the_mean_potential_at_the_oxygen_cores_eV": 125.14}}, "changes": {"from": "rutile TiO₂, stress-free", "1000 over the mean static permittivity": {"r²SCAN+rVV10": 17.8, "PBEsol": 29.0, "methods_agree_on_the_sign": "yes"}, "the permittivity between fields of ±1 MV/cm along the most polarisable axis": {"r²SCAN+rVV10": -239.3, "PBEsol": -368.1, "methods_agree_on_the_sign": "yes"}, "the gap, in eV": {"r²SCAN+rVV10": 0.48, "PBEsol": 0.77, "HSE06": 0.51, "dielectric-dependent hybrid": 0.83, "methods_agree_on_the_sign": "yes"}}, "r²SCAN+rVV10_structure": {"cell_A": [[4.626, 4.772, 0.0], [4.604, -4.756, 0.0], [-4.615, -0.008, -5.838]], "fractional_positions": {"Ti": "0.3440 0.8775 0.7404; 0.8964 0.3629 0.7404; 0.2735 0.2500 0.4962; 0.9617 0.9759 0.9932; 0.7227 0.7462 0.4962; 0.5314 0.5173 0.9932", "Ga": "0.1386 0.6489 0.2484; 0.6098 0.0995 0.2484", "O": "0.3577 0.1835 0.7550; 0.3917 0.5715 0.7451; 0.0511 0.7237 0.4922; 0.4507 0.7710 0.5054; 0.1437 0.3128 0.2430; 0.1119 0.9356 0.2520; 0.1937 0.5147 0.9922; 0.8973 0.0714 0.7550; 0.8534 0.6736 0.7451; 0.5547 0.2344 0.5054; 0.9411 0.2685 0.4922; 0.5993 0.4301 0.2430; 0.2985 0.9775 0.9922; 0.6962 0.0194 0.0060; 0.6401 0.8164 0.2520; 0.8097 0.4866 0.0060", "Li": "0.2720 0.2720 0.0441; 0.8840 0.3840 0.2681"}}, "notes_on_the_results": {"doubts": ["The rutile cell ends in another form in PBEsol than in r²SCAN+rVV10 and the LDA, so their values are for different structures, in which some distances differ by about 0.8 Å or more, even at one volume.", "The functionals end in different forms of the rutile cell, whose framework's bonds number 48 in r²SCAN+rVV10, 44 in PBEsol and 48 in the LDA."]}, "run_times": ["a search with the learned potential PET-MAD, 2 runs (26 atoms): 141 to 171 s each on 16 vCPUs (AMD EPYC).", "a search with the learned potential PET-MAD, 2 runs (26 atoms): 201 to 257 s each on 32 vCPUs (AMD EPYC).", "PBEsol relaxation in VASP, 16 runs (26 atoms): 209 to 1,108 s each on 16 vCPUs (AMD EPYC, Intel Xeon).", "PBEsol forces on displaced atoms in VASP, 20 runs (26 atoms): 605 to 1,492 s each on 16 vCPUs (AMD EPYC, Intel Xeon).", "r²SCAN+rVV10 relaxation in VASP, 9 runs (26 atoms): 901 to 2,440 s each on 16 vCPUs (AMD EPYC, Intel Xeon).", "PBEsol permittivity and Born charges by perturbation theory in VASP, 4 runs (26 atoms): 819 to 1,497 s each on 16 vCPUs (AMD EPYC).", "r²SCAN+rVV10 forces on displaced atoms in VASP, 19 runs (26 atoms): 478 to 1,298 s each on 16 vCPUs (AMD EPYC, Intel Xeon).", "r²SCAN+rVV10 forces on a crystal that slides across the grid in VASP, 8 runs (26 atoms): 189 to 1,259 s each on 16 vCPUs (AMD EPYC, Intel Xeon).", "LDA relaxation in VASP, 5 runs (26 atoms): 334 to 1,218 s each on 16 vCPUs (AMD EPYC, Intel Xeon).", "LDA forces on displaced atoms in VASP, 13 runs (26 atoms): 126 to 858 s each on 16 vCPUs (AMD EPYC, Intel Xeon).", "r²SCAN+rVV10 relaxation under constant forces in VASP, 2 runs (26 atoms): 1,639 to 1,908 s each on 16 vCPUs (AMD EPYC, Intel Xeon).", "r²SCAN+rVV10 levels on a fine mesh in VASP (26 atoms): 512 s on 16 vCPUs (AMD EPYC).", "PBEsol relaxation under constant forces in VASP, 2 runs (26 atoms): 325 to 412 s each on 16 vCPUs (AMD EPYC, Intel Xeon).", "PBEsol levels on a fine mesh in VASP, 4 runs (26 atoms): 184 to 373 s each on 16 vCPUs (AMD EPYC, Intel Xeon).", "LDA permittivity and Born charges by perturbation theory in VASP (26 atoms): 1,628 s on 16 vCPUs (AMD EPYC).", "LDA relaxation under constant forces in VASP, 2 runs (26 atoms): 338 to 513 s each on 16 vCPUs (AMD EPYC, Intel Xeon).", "LDA levels on a fine mesh in VASP (26 atoms): 250 s on 16 vCPUs (AMD EPYC).", "HSE06 single point in VASP, 3 runs (26 atoms): 628 to 950 s each on 32 vCPUs (AMD EPYC).", "dielectric-dependent hybrid single point in VASP (26 atoms): 451 s on 32 vCPUs (Intel Xeon)."]}